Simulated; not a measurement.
{"formula": "TiSb(PO4)3", "space_group": "R3c", "property": "band gap under pressure", "method": {"name": "r²SCAN, from cells of slightly less and more volume with the shape and atoms relaxed, at 0 K", "program": "dft", "known_error": "In our tests of r²SCAN on nine mostly stiff crystals without moments, the gap's dE/d ln V was on average 1.0 eV from the measured one and its dE/dP 7 meV per GPa, though a soft crystal's error per GPa can be many times that."}, "notes": ["The slopes leave out spin–orbit coupling, which can change them.", "The remaining notes are on the crystal's structure and ground state.", "In a wide-gap oxide of Ti, V, Nb, Ta, Mo or W, the gap in r²SCAN is typically 0 to 15% below the measured edge of absorption, by our tests."], "caution": "Some of these results are doubtful; see the notes after them.", "structure": {"cell": {"a": 8.542, "c": 21.921}, "sites": [["Ti", "6a", 0, 0, 0.0019], ["Sb", "6a", 0, 0, 0.2169], ["P", "18b", 0.0498, 0.3804, 0.277], ["O", "18b", 0.0246, 0.1951, 0.555], ["O", "18b", 0.0323, 0.1926, 0.2715], ["O", "18b", 0.1679, 0.4568, 0.3351], ["O", "18b", 0.1623, 0.4682, 0.6204]], "relaxed_in": "r²SCAN", "starting_structure": "a calculated one from the Materials Project"}, "values": {"gap_slope_with_pressure_meV_per_GPa": null, "gap_slope_with_log_volume_eV": null, "least_direct_gap_slope_with_log_volume_eV": null, "hydrostatic_bulk_modulus_GPa": 76.2}, "ground_state": {"method": "r²SCAN", "program": "dft", "energy_above_hull_meV_per_atom": 0, "band_gap_eV": 3.37, "band_gap_with_spin_orbit_eV": 3.37, "magnetic_order": "none"}, "notes_on_the_results": {"notes": ["With 2% less and more volume (steps of 0.02 in ln V), and the shape and atoms relaxed, the pressure changes by +1.22 and −1.83 GPa, which is a bulk modulus of 76.2 GPa. Each 1% of volume changes a by −0.05% and c by 1.10%.", "The r²SCAN gap changes by +58 meV when squeezed and by −97 meV when stretched. Those make no single slope. The squeezed side alone gives a dE/d ln V of −2.90 eV and the stretched side −4.84, and neither counts as a result.", "The least direct gap changes by +58 meV when squeezed and by −97 meV when stretched. Those make no single slope. The squeezed side alone gives a dE/d ln V of −2.90 eV and the stretched side −4.84, and neither counts as a result.", "Its elastic constants didn't settle whether the structure is mechanically stable, and these results are for it with its symmetry kept."]}, "run_times": {"this_property": ["r²SCAN relaxation in a fixed cell, 5 runs (34 atoms, 108 k-points): from 16 s (1 step) to 54 s (7 steps) on 16 vCPUs (AMD EPYC), summing to 3.1 min.", "r²SCAN single point with band energies, 3 runs (34 atoms, bands at 24 k-points): from 13 s to 15 s (both of those: 3×3×3 k-mesh) on 16 vCPUs (AMD EPYC), summing to 41 s.", "Together these used 61 vCPU-minutes."]}}